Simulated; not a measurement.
{"formula": "MnIn2VCl6", "space_group": "P-1", "property": "magnetic ground state among collinear orders", "method": {"name": "r²SCAN+U (U = 1.7 eV on Mn and 1 eV on V)", "program": "dft", "known_error": "On oxides and halides with a U in our tests, it told rightly whether a magnet has a net moment or is an antiferromagnet in 158 of 184, missed measured ordered moments by 0.3 μB on average, and gave an order to 10 of 11 that really have none. Its competing phases and elements may have used any of our builds. Put on one zero, their energies agreed within 0.13 meV per atom in nine of ten, but about one magnetic run in fifty ended in another state."}, "notes": ["The moments are spins alone, and a site's is that within a sphere whose radius is about 0.4 of its atom's shortest bond.", "In our tests on five chlorides and bromides, the gap in r²SCAN with a U was up to 1.5 eV too narrow."], "caution": "Some of these results are doubtful; see the notes after them.", "structure": {"cell": {"a": 6.988, "b": 6.99, "c": 7.081, "alpha": 60.52, "beta": 60.49, "gamma": 89.95}, "sites": [["Mn", "1a", 0, 0, 0], ["In", "2i", 0.2458, 0.7449, 0.5003], ["V", "1e", 0.5, 0.5, 0], ["Cl", "2i", 0.2058, 0.2958, 0.0003], ["Cl", "2i", 0.2442, 0.261, 0.4957], ["Cl", "2i", 0.302, 0.8002, 0.9877]], "relaxed_in": "r²SCAN+U (U = 1.7 eV on Mn and 1 eV on V)", "starting_structure": "a calculated one from the Open Quantum Materials Database"}, "values": {"magnetic_order": "ferromagnetic", "kind_of_order_is_decided_in_this_method": true, "net_moment_μB_per_formula_unit": 8.0, "magnetisation_T": 0.38, "site_moments_μB": {"Mn": 4.48, "V": 2.54}, "list_of_orders": [{"order": "parallel spins", "energy_meV_per_magnetic_atom": 0}, {"order": "spins opposed in 1/3 of the Mn–V pairs at 4.99 Å, 2/3 of the Mn–Mn pairs at 7.03 Å and 2/3 of the V–V pairs at 7.03 Å", "energy_meV_per_magnetic_atom": 1.9}, {"order": "spins opposed in half of the Mn–V pairs at 4.99 Å, all of the Mn–Mn pairs at 7.03 Å and all of the V–V pairs at 7.03 Å", "energy_meV_per_magnetic_atom": 2.1}, {"order": "Mn opposed to V (spins opposed in all of the Mn–V pairs at 4.99 Å, none of the Mn–Mn pairs at 7.03 Å and none of the V–V pairs at 7.03 Å)", "energy_meV_per_magnetic_atom": 6.5}]}, "ground_state": {"method": "r²SCAN+U", "program": "dft", "energy_above_hull_meV_per_atom": 31}, "notes_on_the_results": {"notes": ["By their coarse meshes of k-points, the list's energies can be several meV off.", "The crystal's relaxation began in space group R-3 with 10 atoms in the primitive cell, and didn't keep that symmetry.", "The pairs that Cl bridges at over 140° are Mn–Cl–V at 4.94 Å (159 to 160°) and 5.08 Å (176°).", "This is the lowest state found from seven collinear starts. The list's distances and energies, per Mn or V atom, are from rougher runs with fewer k-points, on the structure to which parallel spins first relaxed. With the two compared states relaxed and with the full k-points, the best other state lies 0.9 meV per Mn or V atom higher. The list leaves out further states, from +2.2 up.", "Parallel spins gain 5.5 meV per Mn or V atom by a distortion that changes the crystal's symmetry, to which an opposed order led, and the comparison allows for that."]}}